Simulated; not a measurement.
{"formula": "Cs2NiMoSe4", "space_group": "Fddd", "property": "band gap", "method": {"name": "HSE06, without phonons or spin–orbit coupling, but for the values that name the coupling", "program": "dft", "known_error": "In our tests on eight compounds of Cr, Fe, Co or Ni without moments, HSE06's gap was always wider than the measured one, by 0.5 to 2.3 eV, about as much as it lay above plain r²SCAN's."}, "notes": ["HSE06's band edges were sought on its k-mesh, at points where the ground state's bands lie at or near their edges, and where its own levels pointed to a narrower gap. So a place that symmetry doesn't fix is usually taken from those bands, and is only rough.", "Coordinates of k are in the reciprocal axes of the conventional cell."], "values": {"band_gap_eV": 1.36, "gap_type": "indirect", "valence_top_at": "near k = (0.47, 0.84, 0.09)", "conduction_bottom_at": "Γ", "least_direct_gap_eV": 1.74, "least_direct_gap_at": "Γ", "band_gap_with_spin_orbit_eV": 1.36}, "structure": {"origin_choice": 2, "cell": {"a": 5.532, "b": 14.545, "c": 24.828}, "sites": [["Cs", "16g", 0.125, 0.125, 0.4457], ["Ni", "8a", 0.125, 0.125, 0.125], ["Mo", "8b", 0.125, 0.125, 0.625], ["Se", "32h", 0.1222, 0.2826, 0.3208]], "relaxed_in": "r²SCAN+rVV10", "starting_structure": "a guess, made by putting other elements into another crystal's structure, and relaxing or resizing it with learned potentials"}, "ground_state": {"method": "r²SCAN+rVV10", "program": "dft", "energy_above_hull_meV_per_atom": 0, "band_gap_eV": 0.67, "magnetic_order": "none"}, "notes_on_the_results": {"notes": ["Spin–orbit coupling doesn't change the gap in r²SCAN on this structure, and so is taken not to change HSE06's."]}, "run_times": {"this_property": ["HSE06 single point with band energies (16 atoms, 40 k-points, bands at 2 k-points): 33 s on 32 vCPUs (Intel Xeon).", "r²SCAN single point, 2 runs (16 atoms): 17 s (20 k-points) and 33 s (80 k-points) on 4 vCPUs (Intel Xeon).", "r²SCAN single point with band energies, 3 runs (16 atoms, 80 k-points): from 8 s (bands at 15 k-points) to 33 s (bands at 72 k-points) on 16 vCPUs, summing to 59 s.", "r²SCAN+SOC single point with band energies (16 atoms, 40 k-points, with a search for the band edges over many further k-points): 23 s on 16 vCPUs (AMD EPYC).", "Together these used 43 vCPU-minutes.", "Of these, the runs added for a study of the band edges with spin–orbit coupling (methods run: r²SCAN, r²SCAN+SOC) used 25 vCPU-minutes.", "A calculation may also rest on runs that weren't added for it."]}}